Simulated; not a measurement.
{"series": "on α-cristobalite SiO₂(101) with 4.9 single silanols per nm²: first Zr(NEtMe)₄ binds at O–H and loses NEtMe as HNEtMe; and in this step HY replaces the grafted group's NEtMe with Y, releasing HNEtMe", "what_changes": "the molecule HY", "about": "These values are gathered from the members' own records, and the series may have further members that aren't given here. A pair of members is compared in the methods that have both. The methods disagree on it if two put it in opposite orders, each by more than any stated margin, and it's otherwise too close to tell if one is within that margin. Signs are counted likewise. A percentage is null where the mean size is within the margin. Agreement between methods doesn't show that they're right.", "quantities": [{"quantity": "the adsorption energy, in eV", "methods_and_checks": ["Plane-wave PAW DFT on slabs in the DFT code, with no zero-point terms. A learned potential proposed the structures, r²SCAN+rVV10 converged them, and any other method is a single point on those. This sort of step missed our check against measurements. Against 4 measured apparent activation energies, of silanes with silica's OH and of water with Al–CH₃, with zero-point terms added, r²SCAN+rVV10 was off by 0.27 eV on average (31% of their mean size), and too low in 2. On the same structures the error was 0.26 eV (30%) in HSE06-D3(BJ), 0.28 eV (33%) in rev-vdW-DF2, 0.48 eV (56%) in RPBE. Of 5 differences over 0.3 eV between those cases, r²SCAN+rVV10 had the right sign in 3, and was off by 0.45 eV (55%) on average. One reference was measured in supercritical CO₂, and one is our slope through two measured rates. No barrier of a metal precursor, or on a nitride, was checked. As a rough test of energies, one molecule's ligand exchanges in r²SCAN+rVV10 released this share of a whole cycle's measured heat, which includes the film's condensation: 72% for Al₂O₃. RPBE has no dispersion term, so can put a state that dispersion binds, as it does a large adsorbed molecule, far too high. The methods' agreement is therefore also counted without it."], "members": [{"member": "H₂O", "r²SCAN+rVV10": -0.79, "HSE06-D3(BJ)": -0.74, "rev-vdW-DF2": -0.72, "RPBE": -0.27, "ωB97M-V": -0.73}, {"member": "NH₃", "note": "Its own record lists a doubt. Its largest rise ends at a product far above its lowest.", "r²SCAN+rVV10": -0.81, "HSE06-D3(BJ)": -0.76, "rev-vdW-DF2": -0.75, "RPBE": -0.21, "ωB97M-V": -0.7}], "agreement": {"margin": 0.03, "all methods but RPBE": {"on_each_member's_sign": {"agree": 2, "disagree": 0}, "on_each_pair's_order": {"agree": 0, "disagree": 0, "too_close_to_tell": 1}}, "all methods": {"on_each_member's_sign": {"agree": 2, "disagree": 0}, "on_each_pair's_order": {"agree": 0, "disagree": 0, "too_close_to_tell": 1}}, "HSE06-D3(BJ) against r²SCAN+rVV10": {"on_each_member's_sign": {"agree": 2, "disagree": 0}, "on_each_pair's_order": {"agree": 0, "disagree": 0, "too_close_to_tell": 1}, "mean_difference": 0.05, "mean_absolute_difference_as_percent_of_the_mean_size": 6.3, "mean_absolute_difference_in_changes_between_members_as_percent_of_their_mean_size": null}, "rev-vdW-DF2 against r²SCAN+rVV10": {"on_each_member's_sign": {"agree": 2, "disagree": 0}, "on_each_pair's_order": {"agree": 0, "disagree": 0, "too_close_to_tell": 1}, "mean_difference": 0.065, "mean_absolute_difference_as_percent_of_the_mean_size": 8.1, "mean_absolute_difference_in_changes_between_members_as_percent_of_their_mean_size": null}, "ωB97M-V against r²SCAN+rVV10": {"on_each_member's_sign": {"agree": 2, "disagree": 0}, "on_each_pair's_order": {"agree": 0, "disagree": 0, "too_close_to_tell": 1}, "mean_difference": 0.085, "mean_absolute_difference_as_percent_of_the_mean_size": 10.6, "mean_absolute_difference_in_changes_between_members_as_percent_of_their_mean_size": null}, "RPBE against r²SCAN+rVV10": {"on_each_member's_sign": {"agree": 2, "disagree": 0}, "on_each_pair's_order": {"agree": 0, "disagree": 0, "too_close_to_tell": 1}, "mean_difference": 0.56, "mean_absolute_difference_as_percent_of_the_mean_size": 70.0, "mean_absolute_difference_in_changes_between_members_as_percent_of_their_mean_size": null}}}, {"quantity": "the reaction energy, in eV", "methods_and_checks": ["Plane-wave PAW DFT on slabs in the DFT code, with no zero-point terms. A learned potential proposed the structures, r²SCAN+rVV10 converged them, and any other method is a single point on those. This sort of step missed our check against measurements. Against 4 measured apparent activation energies, of silanes with silica's OH and of water with Al–CH₃, with zero-point terms added, r²SCAN+rVV10 was off by 0.27 eV on average (31% of their mean size), and too low in 2. On the same structures the error was 0.26 eV (30%) in HSE06-D3(BJ), 0.28 eV (33%) in rev-vdW-DF2, 0.48 eV (56%) in RPBE. Of 5 differences over 0.3 eV between those cases, r²SCAN+rVV10 had the right sign in 3, and was off by 0.45 eV (55%) on average. One reference was measured in supercritical CO₂, and one is our slope through two measured rates. No barrier of a metal precursor, or on a nitride, was checked. As a rough test of energies, one molecule's ligand exchanges in r²SCAN+rVV10 released this share of a whole cycle's measured heat, which includes the film's condensation: 72% for Al₂O₃. RPBE has no dispersion term, so can put a state that dispersion binds, as it does a large adsorbed molecule, far too high. The methods' agreement is therefore also counted without it."], "members": [{"member": "H₂O", "r²SCAN+rVV10": -0.63, "HSE06-D3(BJ)": -0.6, "rev-vdW-DF2": -0.61, "RPBE": -1.2, "ωB97M-V": -0.62}, {"member": "NH₃", "note": "Its own record lists a doubt. Its largest rise ends at a product far above its lowest.", "r²SCAN+rVV10": -0.04, "HSE06-D3(BJ)": -0.06, "rev-vdW-DF2": -0.06, "RPBE": -0.61, "ωB97M-V": -0.02}], "agreement": {"margin": 0.03, "all methods but RPBE": {"on_each_member's_sign": {"agree": 1, "disagree": 0, "too_close_to_tell": 1}, "on_each_pair's_order": {"agree": 1, "disagree": 0}}, "all methods": {"on_each_member's_sign": {"agree": 1, "disagree": 0, "too_close_to_tell": 1}, "on_each_pair's_order": {"agree": 1, "disagree": 0}}, "HSE06-D3(BJ) against r²SCAN+rVV10": {"on_each_member's_sign": {"agree": 2, "disagree": 0}, "on_each_pair's_order": {"agree": 1, "disagree": 0}, "mean_difference": 0.005, "mean_absolute_difference_as_percent_of_the_mean_size": 7.5, "mean_absolute_difference_in_changes_between_members_as_percent_of_their_mean_size": 8.5}, "rev-vdW-DF2 against r²SCAN+rVV10": {"on_each_member's_sign": {"agree": 2, "disagree": 0}, "on_each_pair's_order": {"agree": 1, "disagree": 0}, "mean_difference": 0.0, "mean_absolute_difference_as_percent_of_the_mean_size": 6.0, "mean_absolute_difference_in_changes_between_members_as_percent_of_their_mean_size": 6.8}, "ωB97M-V against r²SCAN+rVV10": {"on_each_member's_sign": {"agree": 1, "disagree": 0, "too_close_to_tell": 1}, "on_each_pair's_order": {"agree": 1, "disagree": 0}, "mean_difference": 0.015, "mean_absolute_difference_as_percent_of_the_mean_size": 4.5, "mean_absolute_difference_in_changes_between_members_as_percent_of_their_mean_size": 1.7}, "RPBE against r²SCAN+rVV10": {"on_each_member's_sign": {"agree": 2, "disagree": 0}, "on_each_pair's_order": {"agree": 1, "disagree": 0}, "mean_difference": -0.57, "mean_absolute_difference_as_percent_of_the_mean_size": 170.1, "mean_absolute_difference_in_changes_between_members_as_percent_of_their_mean_size": 0.0}}}]}